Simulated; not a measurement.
{"formula": "MnSn2", "space_group": "I4/mcm", "property": "relaxed structure and ground state", "method": {"name": "r²SCAN+D4", "program": "dft", "in_general": "The crystal is relaxed with density functional theory in a plane-wave PAW code, using r²SCAN+D4, with spin. That is r²SCAN, a meta-GGA functional, with the D4 correction for dispersion forces. DFT starts from a learned potential's guess (PET-MAD or PET-OMat) where that lies near the starting structure, and from the starting structure too where the guess goes far. A few collinear magnetic orders are tried wherever a moment survives, and the relaxation keeps the starting symmetry unless such an order lowers it. All this is at 0 K, for perfectly ordered crystals, without zero-point energy, spin–orbit coupling or a Hubbard U. D4 adds an attraction between pairs of atoms, whose strength goes by their elements, their numbers of neighbours and their estimated charges, and a term for triples. For many elements the pairs' strength can change abruptly with the number of neighbours, which put steps of up to 40 meV per atom in the energies of their measured crystals as we scaled the cells. Such steps turned up with Be, Na, Mg, K, Ca, Cr, Mn, Fe, Co, Ni, Rb, Sr, Tc, Ru, Pd, In, Sn, Cs, Ba, Eu, Re, Os, Tl and Pb, though seldom with some of them. Smaller ones, of up to about 7 meV per atom, also turned up with some of the other elements, most often Mo and W.", "caveats": ["Grey tin, the reference for Sn, really lies about 0.02 eV per atom below white tin, the metal (Mehl et al., arXiv:2010.07168), and r²SCAN makes that 0.13. So a metal's formation energy can be about 0.1 eV too high for each Sn atom, as our fit to measured intermetallics also finds, with a wide scatter. That changes its energy above competing phases only as far as elemental Sn is one of those competing phases.", "In our tests, without D4, r²SCAN made most magnetic metals' net moments too large, a few by over half. A weak moment can be several times too large, and even a large one may not be real."]}, "notes": ["Grey tin, the reference for Sn, really lies about 0.02 eV per atom below white tin, the metal (Mehl et al., arXiv:2010.07168), and r²SCAN makes that 0.13. So a metal's formation energy can be about 0.1 eV too high for each Sn atom, as our fit to measured intermetallics also finds, with a wide scatter. That changes its energy above competing phases only as far as elemental Sn is one of those competing phases.", "In our tests, without D4, r²SCAN made most magnetic metals' net moments too large, a few by over half. A weak moment can be several times too large, and even a large one may not be real.", "The dispersion term of r²SCAN+D4 can change abruptly with an atom's number of neighbours. As we scaled measured crystals' cells, this put steps of up to 36 meV per atom in the energies of some with Mn, and of up to 7 meV per atom in the energies of some with Sn. We didn't check this crystal or its elements' references for such a step. One could make its cell and energy wrong."], "caution": "Some of these results are doubtful; see the notes after them.", "structure": {"cell": {"a": 6.697, "c": 5.544}, "sites": [["Mn", "4a", 0, 0, 0.25], ["Sn", "8h", 0.1654, 0.6654, 0]], "relaxed_in": "r²SCAN+D4", "starting_structure": "a measured one from the Crystallography Open Database", "before_relaxation": {"space_group": "I4/mcm", "cell": {"a": 6.644, "c": 5.421}, "sites": [["Mn", "4a", 0, 0, 0.25], ["Sn", "8h", 0.1614, 0.6614, 0]]}}, "values": {"volume_Å3_per_atom": 20.72, "density_g_per_cm3": 7.81, "formation_energy_eV_per_atom": -0.017, "band_gap_eV": 0.0, "magnetic_order": "antiferromagnetic", "net_spin_moment_μB_per_formula_unit": 0.0, "largest_atomic_spin_moment_μB": 3.53}, "measured": ["Measured at 157 K: a = 6.644 Å and c = 5.421 Å (Dong and DiSalvo, Acta Crystallographica E, 2005; COD 2207460). The relaxed volume is 3.9% larger. In the measured cell, the relaxed fractional coordinates put every atom within 0.04 Å of its measured place."], "notes_on_the_results": {"notes": ["Relaxed MnSn₂: space group I4/mcm, 6 atoms in the primitive cell, 20.72 Å³ per atom, 7.81 g/cm³", "Neighbours: Mn has 2 Mn at 2.77 Å and 8 Sn at 2.86 Å. Sn has 4 Mn at 2.86 Å and 11 Sn at 3.13 to 3.55 Å.", "Formation energy: −0.017 eV per atom, from antiferromagnetic δ-Mn (space group Im-3m, not its usual form) and grey Sn (space group Fd-3m).", "Magnetism: antiferromagnetic, with no net moment. Spins are opposed in half of the Mn–Mn pairs at 2.77 Å. The moments within atomic spheres, whose radii are about 0.4 of each atom's shortest bond and so grow with it, are Mn ±3.53 μB.", "This is the lowest state found from nine collinear starts. On the structure to which parallel spins first relaxed, rougher runs with fewer k-points give the states these energies in meV per Mn, by the share of Mn–Mn pairs that are opposed: this order (half at 2.72 Å and all at 4.76 Å), −75; none at 2.72 Å and half at 4.76 Å, −54; all at 2.72 Å and all at 4.76 Å, −9.1; parallel, 0. With each relaxed and with the full k-points, this state lies 86 meV per Mn below parallel spins. The list leaves out further states, from +14.1 up.", "This order shifts atoms by up to 0.03 Å, which is averaged out in the structure above.", "Band gap (r²SCAN+D4): none, so it is a metal. The density of states at the Fermi level, averaged over about 0.1 eV, is 0.36 per eV per atom."]}, "run_times": {"this_calculation": ["r²SCAN+D4 single point, 8 runs (spin-polarised): from 10 s (12 atoms, 128 k-points, light settings) to 28 s (6 atoms, 9×9×9 k-mesh) on 4 vCPUs (AMD EPYC), summing to 2.2 min.", "r²SCAN+D4 single point, 6 runs (spin-polarised): from 6 s (12 atoms, 128 k-points, light settings) to 18 s (12 atoms, 384 k-points) on 16 vCPUs, summing to 65 s.", "r²SCAN+D4 relaxation, 7 runs (spin-polarised): from 8 s (6 atoms, 7×7×7 k-mesh, 6 steps) to 58 s (12 atoms, 384 k-points, 4 steps) on 16 vCPUs, summing to 2.6 min.", "r²SCAN+D4 single point with band energies (24 atoms, 192 k-points, bands at 66 k-points, spin-polarised): 52 s on 16 vCPUs (AMD EPYC).", "Together these used 82 vCPU-minutes."]}}